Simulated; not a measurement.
{"series": "Ions by the loss of H from GeH₃₋ₙClₙ, in the gas", "what_changes": "the number of H ligands that Cl replaces, n", "about": "These values are gathered from the members' own records, and the series may have further members that aren't given here. A pair of members is compared in the methods that have both. The methods disagree on it if two put it in opposite orders, each by more than any stated margin, and it's otherwise too close to tell if one is within that margin. Signs are counted likewise. A percentage is null where the mean size is within the margin. Agreement between methods doesn't show that they're right.", "quantities": [{"quantity": "the threshold at 0 K of dissociative attachment, with the electron on what is lost, in eV", "methods_and_checks": ["A threshold is the least energy that an electron has to bring for the parts at rest, with no barrier or resonance calculated, and a negative one means that the step gives out energy. Single points in PySCF, in a triple-zeta basis with diffuse functions (quadruple zeta for CCSD(T)), on ωB97X-D3(BJ) structures, with a shared spin–orbit shift and, unless the value is vertical, zero-point energy. A member may never have been made. Each ion has the lowest form that any start reached. Other isomers weren't searched for, and may lie lower. Thresholds of attachment aren't checked against measurements."], "members": [{"member": "e⁻ + GeH3 → GeH2 + H⁻", "ωB97M-V": 1.6, "PBE0-D3(BJ)": 1.87, "r²SCAN-D4": 1.93, "B2GP-PLYP-D3(BJ)": 1.9, "CCSD(T)": 1.72}, {"member": "e⁻ + GeH2Cl → GeHCl + H⁻", "ωB97M-V": 1.08, "PBE0-D3(BJ)": 1.33, "r²SCAN-D4": 1.36, "B2GP-PLYP-D3(BJ)": 1.36, "CCSD(T)": 1.19}, {"member": "e⁻ + GeHCl2 → GeCl2 + H⁻", "ωB97M-V": 0.47, "PBE0-D3(BJ)": 0.71, "r²SCAN-D4": 0.72, "B2GP-PLYP-D3(BJ)": 0.73, "CCSD(T)": 0.57}], "agreement": {"margin": 0.05, "all methods": {"on_each_member's_sign": {"agree": 3, "disagree": 0}, "on_each_pair's_order": {"agree": 3, "disagree": 0}}, "PBE0-D3(BJ) against ωB97M-V": {"on_each_member's_sign": {"agree": 3, "disagree": 0}, "on_each_pair's_order": {"agree": 3, "disagree": 0}, "mean_difference": 0.253, "mean_absolute_difference_as_percent_of_the_mean_size": 24.1, "mean_absolute_difference_in_changes_between_members_as_percent_of_their_mean_size": 2.7}, "r²SCAN-D4 against ωB97M-V": {"on_each_member's_sign": {"agree": 3, "disagree": 0}, "on_each_pair's_order": {"agree": 3, "disagree": 0}, "mean_difference": 0.287, "mean_absolute_difference_as_percent_of_the_mean_size": 27.3, "mean_absolute_difference_in_changes_between_members_as_percent_of_their_mean_size": 7.1}, "B2GP-PLYP-D3(BJ) against ωB97M-V": {"on_each_member's_sign": {"agree": 3, "disagree": 0}, "on_each_pair's_order": {"agree": 3, "disagree": 0}, "mean_difference": 0.28, "mean_absolute_difference_as_percent_of_the_mean_size": 26.7, "mean_absolute_difference_in_changes_between_members_as_percent_of_their_mean_size": 3.5}, "CCSD(T) against ωB97M-V": {"on_each_member's_sign": {"agree": 3, "disagree": 0}, "on_each_pair's_order": {"agree": 3, "disagree": 0}, "mean_difference": 0.11, "mean_absolute_difference_as_percent_of_the_mean_size": 10.5, "mean_absolute_difference_in_changes_between_members_as_percent_of_their_mean_size": 1.8}}}, {"quantity": "the threshold at 0 K of dissociative ionisation, in eV", "methods_and_checks": ["A threshold is the least energy that an electron has to bring for the parts at rest, with no barrier or resonance calculated, and a negative one means that the step gives out energy. Single points in PySCF, in a triple-zeta basis with diffuse functions (quadruple zeta for CCSD(T)), on ωB97X-D3(BJ) structures, with a shared spin–orbit shift and, unless the value is vertical, zero-point energy. A member may never have been made. Each ion has the lowest form that any start reached. Other isomers weren't searched for, and may lie lower. The check that follows covers only the members that are marked as within it. On 16 measured thresholds of dissociative ionisation (of halomethanes, three hydrides and three carbonyls), ωB97M-V is off by a mean of 0.25 eV (2.1%), which passes the limit of 3% that was set beforehand, as do its trends."], "members": [{"member": "e⁻ + GeH3 → GeH2⁺ (as loosely held pieces) + H + 2 e⁻", "note": "GeH2⁺ has 2 stretched or broken Ge–H bonds (2.19 Å) and 1 new H–H contact at a bonding distance (0.77 Å). Without the long bonds, its pieces are Ge (Hirshfeld charge +0.82) and H2 (Hirshfeld charge +0.18). So this value isn't comparable with an intact ion's.", "ωB97M-V": 11.1, "PBE0-D3(BJ)": 11.25, "r²SCAN-D4": 11.51, "B2GP-PLYP-D3(BJ)": 11.15, "CCSD(T)": 11.33}, {"member": "e⁻ + GeH2Cl → GeHCl⁺ + H + 2 e⁻", "ωB97M-V": 11.21, "PBE0-D3(BJ)": 11.2, "r²SCAN-D4": 11.28, "B2GP-PLYP-D3(BJ)": 11.18, "CCSD(T)": 11.34}, {"member": "e⁻ + GeHCl2 → GeCl2⁺ + H + 2 e⁻", "ωB97M-V": 11.36, "PBE0-D3(BJ)": 11.32, "r²SCAN-D4": 11.4, "B2GP-PLYP-D3(BJ)": 11.32, "CCSD(T)": 11.45}], "agreement": {"margin": 0.05, "all methods": {"on_each_member's_sign": {"agree": 3, "disagree": 0}, "on_each_pair's_order": {"agree": 1, "disagree": 2}}, "PBE0-D3(BJ) against ωB97M-V": {"on_each_member's_sign": {"agree": 3, "disagree": 0}, "on_each_pair's_order": {"agree": 2, "disagree": 0, "too_close_to_tell": 1}, "mean_difference": 0.0333, "mean_absolute_difference_as_percent_of_the_mean_size": 0.6, "mean_absolute_difference_in_changes_between_members_as_percent_of_their_mean_size": 73.1}, "r²SCAN-D4 against ωB97M-V": {"on_each_member's_sign": {"agree": 3, "disagree": 0}, "on_each_pair's_order": {"agree": 1, "disagree": 2}, "mean_difference": 0.173, "mean_absolute_difference_as_percent_of_the_mean_size": 1.5, "mean_absolute_difference_in_changes_between_members_as_percent_of_their_mean_size": 142.3}, "B2GP-PLYP-D3(BJ) against ωB97M-V": {"on_each_member's_sign": {"agree": 3, "disagree": 0}, "on_each_pair's_order": {"agree": 2, "disagree": 0, "too_close_to_tell": 1}, "mean_difference": -0.00667, "mean_absolute_difference_as_percent_of_the_mean_size": 0.4, "mean_absolute_difference_in_changes_between_members_as_percent_of_their_mean_size": 34.6}, "CCSD(T) against ωB97M-V": {"on_each_member's_sign": {"agree": 3, "disagree": 0}, "on_each_pair's_order": {"agree": 2, "disagree": 0, "too_close_to_tell": 1}, "mean_difference": 0.15, "mean_absolute_difference_as_percent_of_the_mean_size": 1.3, "mean_absolute_difference_in_changes_between_members_as_percent_of_their_mean_size": 53.8}}}, {"quantity": "the threshold at 0 K of dissociative attachment, with the electron on what remains, in eV", "methods_and_checks": ["A threshold is the least energy that an electron has to bring for the parts at rest, with no barrier or resonance calculated, and a negative one means that the step gives out energy. Single points in PySCF, in a triple-zeta basis with diffuse functions (quadruple zeta for CCSD(T)), on ωB97X-D3(BJ) structures, with a shared spin–orbit shift and, unless the value is vertical, zero-point energy. A member may never have been made. Each ion has the lowest form that any start reached. Other isomers weren't searched for, and may lie lower. Thresholds of attachment aren't checked against measurements."], "members": [{"member": "e⁻ + GeH3 → GeH2⁻ + H", "ωB97M-V": 1.35, "PBE0-D3(BJ)": 1.29, "r²SCAN-D4": 1.31, "B2GP-PLYP-D3(BJ)": 1.38, "CCSD(T)": 1.38}, {"member": "e⁻ + GeH2Cl → GeHCl⁻ + H", "ωB97M-V": 0.6, "PBE0-D3(BJ)": 0.57, "r²SCAN-D4": 0.61, "B2GP-PLYP-D3(BJ)": 0.61, "CCSD(T)": 0.63}, {"member": "e⁻ + GeHCl2 → GeCl2⁻ + H", "ωB97M-V": -0.19, "PBE0-D3(BJ)": -0.18, "r²SCAN-D4": -0.12, "B2GP-PLYP-D3(BJ)": -0.19, "CCSD(T)": -0.14}], "agreement": {"margin": 0.05, "all methods": {"on_each_member's_sign": {"agree": 3, "disagree": 0}, "on_each_pair's_order": {"agree": 3, "disagree": 0}}, "PBE0-D3(BJ) against ωB97M-V": {"on_each_member's_sign": {"agree": 3, "disagree": 0}, "on_each_pair's_order": {"agree": 3, "disagree": 0}, "mean_difference": -0.0267, "mean_absolute_difference_as_percent_of_the_mean_size": 4.7, "mean_absolute_difference_in_changes_between_members_as_percent_of_their_mean_size": 4.5}, "r²SCAN-D4 against ωB97M-V": {"on_each_member's_sign": {"agree": 3, "disagree": 0}, "on_each_pair's_order": {"agree": 3, "disagree": 0}, "mean_difference": 0.0133, "mean_absolute_difference_as_percent_of_the_mean_size": 5.6, "mean_absolute_difference_in_changes_between_members_as_percent_of_their_mean_size": 7.1}, "B2GP-PLYP-D3(BJ) against ωB97M-V": {"on_each_member's_sign": {"agree": 3, "disagree": 0}, "on_each_pair's_order": {"agree": 3, "disagree": 0}, "mean_difference": 0.0133, "mean_absolute_difference_as_percent_of_the_mean_size": 1.9, "mean_absolute_difference_in_changes_between_members_as_percent_of_their_mean_size": 1.9}, "CCSD(T) against ωB97M-V": {"on_each_member's_sign": {"agree": 3, "disagree": 0}, "on_each_pair's_order": {"agree": 3, "disagree": 0}, "mean_difference": 0.0367, "mean_absolute_difference_as_percent_of_the_mean_size": 5.1, "mean_absolute_difference_in_changes_between_members_as_percent_of_their_mean_size": 1.3}}}]}